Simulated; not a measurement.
{"material": "amorphous Si₂₀S₈₀", "family": "infrared chalcogenide glasses", "design": {"base": "S", "second": "Si", "second_percent": 20, "third": null, "third_percent": 0, "fourth": null, "fourth_percent": 0}, "nominal_atomic_percent": {"S": 80.0, "Si": 20.0}, "method": "One cell of this glass, which learned potentials quenched from the melt and DFT then relaxed. One cell's values scatter about the glass's. The melts were cooled under a load, which was chosen to bring six trial glasses near their measured densities. So fast a quench leaves more disorder than a real glass has, and the composition may really crystallise or unmix. VASP then calculated the cells in r²SCAN+rVV10 at one k-point, without spin. A cell counts as relaxed if no force is over 0.15 eV/Å. A learned potential proposes how the ions follow a strain or a field, and directions in which it slides are pinned. That can leave one cell's modulus a fifth too high. The moduli are Voigt's averages, an upper bound. Neighbours are counted within 0.4 Å of the sum of their covalent radii but not across four-membered rings, and their means are over the atoms. The mean bond length averages each kind of bond's median. The formation energy is from the elements' crystals and molecules, whose runs had their own cutoff and k-meshes, with no correction. The electrons' responses are plain r²SCAN's. The spectrum is of independent electrons on a finer mesh, with the empty bands raised by HSE06's shift. Tauc's line is fitted where α is 100,000 to 400,000 per cm. The index is at 1550 nm, from that spectrum alone. The index leaves out the defects' absorption, below the Tauc gap or under 0.25 eV in r²SCAN. A nearly gapless cell's index can be a fifth from the others'.", "check_against_measurements": {"summary": "Against measurements on chalcogenide films and glasses, this method's mean error, and its root-mean-square error in a change, were: density 3% low and 4% (32 cases, and 1 with no value); Young's modulus 14% low and 20% (32 cases); index 7% high and 11% (18 cases); dielectric constant κ 4% high and 24% (8 cases, and 2 with no value); Tauc gap 22% low and 29% (27 cases). Over amorphous materials of all sorts, they were 1% high and 2% for 50 bond lengths, and 1% high and 13% for 53 coordination numbers. Between like materials the Tauc gap did no better than predicting no change. There were too few cases to judge dielectric constant κ. No formation energy or thermal conductivity was compared.", "properties": {"density": {"bar": "met", "least_change_taken_as_resolved": "10%"}, "Young's modulus": {"bar": "missed, with an error in a change of 20%, against a bar of 13% and 44% for predicting no change", "least_change_taken_as_resolved": "22%"}, "refractive index": {"bar": "missed, with an error in a change of 11%, against a bar of 3.5% and 22% for predicting no change", "least_change_taken_as_resolved": "13%"}, "mean bond length": {"bar": "missed, with an error in a change of 2.7% among films, against a bar of 2% and 22% for predicting no change", "least_change_taken_as_resolved": "4%"}, "mean coordination number": {"bar": "missed, with an error in a change of 13% (15% among films), against a bar of 10% and 69% for predicting no change", "least_change_taken_as_resolved": "17%"}}, "failed": {"Tauc gap, between like materials": "an error in a change of 29%, against a bar of 9% and 24% for predicting no change"}}, "atoms_in_the_cell": {"S": 80, "Si": 20}, "density_g_per_cm3": 1.839, "youngs_modulus_gpa": 8.225, "mean_coordination": 2.4, "mean_bond_length_angstrom": 2.114, "formation_energy_ev_per_atom": -0.345, "bulk_modulus_gpa": 7.197, "shear_modulus_gpa": 3.141, "failures": [], "structure_from_the_learned_potential": {"cubic_cell_side_angstrom": 14.013, "positions_angstrom": {"S": [[7.8, 2.131, 9.565], [0.108, 12.991, 11.222], [3.327, 7.819, 4.351], [2.644, 2.904, 2.26], [12.692, 10.658, 4.944], [12.411, 11.352, 3.043], [6.745, 7.291, 13.594], [13.712, 4.347, 4.516], [11.168, 9.329, 8.162], [6.571, 10.442, 1.657], [8.911, 1.06, 4.094], [2.451, 9.529, 11.352], [8.843, 7.368, 2.486], [11.017, 4.918, 7.955], [3.633, 13.565, 1.329], [0.418, 8.027, 8.893], [13.995, 0.688, 4.499], [7.514, 0.044, 1.111], [9.64, 11.13, 11.536], [5.996, 2.583, 2.82], [11.227, 9.124, 4.935], [13.564, 8.256, 1.864], [9.182, 5.877, 7.917], [5.29, 1.817, 13.362], [4.958, 1.573, 7.555], [1.819, 1.584, 12.859], [0.632, 13.832, 2.706], [6.673, 11.917, 12.666], [0.558, 7.1, 12.443], [11.661, 0.762, 12.829], [9.901, 13.002, 10.704], [11.084, 1.941, 9.368], [8.401, 4.456, 1.116], [4.032, 5.084, 13.164], [9.236, 11.674, 5.017], [8.967, 12.725, 1.754], [13.031, 12.903, 7.899], [12.351, 11.673, 13.968], [10.431, 6.626, 12.626], [6.526, 0.843, 10.55], [0.784, 5.704, 3.412], [6.429, 6.906, 5.945], [2.019, 9.345, 4.895], [12.02, 0.91, 4.102], [12.053, 13.633, 0.476], [5.417, 10.225, 5.15], [5.462, 6.04, 2.289], [13.591, 7.367, 3.73], [4.999, 4.823, 8.505], [8.445, 10.817, 1.117], [4.091, 8.192, 7.828], [0.259, 11.22, 7.987], [6.189, 13.346, 4.412], [5.136, 2.156, 11.329], [6.902, 7.591, 9.533], [5.484, 10.798, 13.78], [7.673, 10.681, 11.269], [1.946, 10.699, 3.344], [12.885, 9.897, 11.067], [3.299, 8.117, 0.518], [11.907, 2.155, 2.444], [8.242, 13.915, 7.328], [3.6, 13.025, 11.951], [3.929, 6.443, 11.581], [10.24, 4.706, 11.94], [7.339, 3.316, 6.246], [11.792, 8.121, 6.568], [6.485, 10.949, 6.782], [13.162, 2.049, 9.477], [8.26, 4.827, 11.353], [2.0, 0.725, 9.268], [8.425, 10.467, 6.558], [10.16, 7.626, 10.812], [10.729, 2.915, 7.596], [0.35, 11.148, 0.284], [3.948, 4.166, 5.258], [10.183, 4.655, 4.296], [9.734, 0.339, 12.259], [3.354, 0.74, 4.575], [11.772, 5.305, 1.524]], "Si": [[9.806, 5.467, 2.359], [13.969, 0.08, 9.404], [13.108, 9.701, 8.956], [7.039, 0.748, 3.087], [2.587, 7.784, 12.55], [1.902, 0.096, 11.311], [3.586, 0.534, 13.454], [7.374, 6.31, 1.35], [4.812, 8.313, 5.819], [4.852, 6.656, 0.351], [2.487, 0.798, 2.626], [5.691, 6.769, 7.953], [0.557, 8.612, 10.954], [4.095, 2.587, 3.828], [11.973, 4.103, 3.276], [8.624, 6.38, 9.913], [8.138, 13.473, 5.257], [5.288, 3.547, 6.804], [0.107, 10.296, 2.25], [7.104, 1.672, 7.594]]}}, "structure_relaxed_by_dft": {"cubic_cell_side_angstrom": 14.133, "positions_angstrom": {"S": [[7.851, 1.959, 9.816], [0.165, 13.012, 11.374], [3.246, 7.708, 4.363], [2.806, 2.959, 2.418], [12.863, 10.9, 4.947], [12.644, 11.448, 2.998], [6.714, 7.487, 13.705], [13.467, 4.428, 4.613], [11.177, 9.451, 8.236], [7.217, 10.491, 1.763], [9.024, 1.106, 4.432], [2.43, 9.611, 11.33], [8.833, 7.364, 2.473], [11.148, 4.897, 7.894], [3.795, 13.722, 1.474], [0.333, 8.17, 8.883], [0.024, 0.766, 4.505], [7.887, 0.368, 1.258], [9.6, 11.229, 11.605], [6.17, 2.704, 3.026], [11.358, 9.405, 4.985], [13.666, 8.263, 1.819], [9.349, 5.909, 7.81], [5.304, 1.845, 13.545], [4.939, 1.716, 7.855], [1.824, 1.476, 13.15], [0.81, 13.98, 2.802], [6.763, 12.17, 13.027], [0.554, 7.161, 12.399], [11.923, 0.644, 12.961], [10.058, 13.083, 10.841], [11.133, 1.913, 9.415], [8.316, 4.548, 0.937], [4.119, 5.198, 13.15], [9.326, 11.829, 5.166], [9.263, 13.103, 1.952], [13.188, 13.09, 8.039], [12.579, 11.675, 14.085], [10.416, 6.404, 12.551], [6.479, 0.754, 10.744], [0.506, 5.628, 3.447], [6.47, 6.941, 5.851], [1.955, 9.24, 4.883], [12.182, 0.873, 4.079], [12.334, 13.644, 0.48], [5.423, 10.202, 4.942], [5.414, 6.109, 2.21], [13.479, 7.378, 3.669], [5.21, 5.015, 8.614], [8.906, 11.273, 1.075], [4.188, 8.304, 7.738], [0.188, 11.342, 8.071], [6.325, 13.449, 4.331], [5.135, 2.132, 11.514], [7.14, 7.858, 9.31], [5.79, 10.999, 0.141], [7.575, 11.048, 11.435], [1.971, 10.627, 3.345], [12.951, 9.979, 11.131], [3.24, 8.205, 0.404], [11.981, 2.082, 2.403], [8.016, 13.885, 7.512], [3.643, 13.093, 12.188], [3.973, 6.573, 11.589], [9.942, 4.57, 11.83], [7.421, 3.235, 6.469], [11.837, 8.332, 6.585], [6.432, 10.944, 6.606], [13.186, 2.005, 9.744], [8.024, 5.008, 11.15], [1.988, 0.806, 9.561], [8.392, 10.522, 6.532], [10.376, 7.489, 10.763], [10.887, 2.872, 7.618], [0.442, 11.107, 0.238], [4.072, 4.221, 5.427], [9.973, 4.475, 4.167], [9.98, 0.292, 12.411], [3.512, 0.795, 4.718], [11.704, 5.271, 1.512]], "Si": [[9.713, 5.429, 2.277], [14.105, 0.07, 9.618], [13.127, 9.822, 9.013], [7.245, 0.878, 3.246], [2.57, 7.874, 12.538], [1.927, 0.039, 11.559], [3.642, 0.497, 13.683], [7.339, 6.407, 1.288], [4.82, 8.31, 5.699], [4.83, 6.776, 0.278], [2.655, 0.852, 2.772], [5.822, 6.932, 7.888], [0.52, 8.712, 10.952], [4.249, 2.65, 3.994], [11.85, 4.033, 3.243], [8.725, 6.488, 9.782], [8.148, 13.583, 5.417], [5.393, 3.62, 6.996], [0.159, 10.278, 2.217], [7.077, 1.628, 7.833]]}}, "run_times": ["melt and quench on a learned NEP in LAMMPS, and an anneal on PET-MAD-S 1.6, 6 runs (100 atoms): 1,210 to 1,469 s each on 4 vCPUs (AMD EPYC).", "r²SCAN+rVV10 relaxation in VASP, 6 runs (100 atoms): 662 to 1,901 s each on 16 vCPUs (AMD EPYC, Intel Xeon).", "r²SCAN response to a field in VASP, 4 runs (100 atoms): 1,457 to 1,960 s each on 16 vCPUs (AMD EPYC).", "r²SCAN+rVV10 force constants in VASP, 4 runs (100 atoms): 503 to 711 s each on 16 vCPUs (AMD EPYC, Intel Xeon).", "r²SCAN+rVV10 elastic constants in VASP, 6 runs (100 atoms): 853 to 2,025 s each on 16 vCPUs (AMD EPYC).", "HSE06 levels in VASP, 4 runs (100 atoms): 123 to 175 s each on 16 vCPUs (AMD EPYC, Intel Xeon).", "r²SCAN optical spectrum in VASP, 4 runs (100 atoms): 624 to 995 s each on 16 vCPUs (AMD EPYC)."]}